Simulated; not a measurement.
{"material": "amorphous Ti₀.₉Si₀.₁O₂ on monolayer WSe₂", "family": "amorphous insulators on monolayer channels", "design": {"channel": "WSe2", "host": "Ti", "guest": "Si", "share": 0.1, "nitrogen": 0}, "what": "one cell of amorphous Ti₀.₉Si₀.₁O₂", "formula": "Ti32O72Si4", "method": "Quenched from the melt with the learned potential PET-MAD, which also gave the vibrations, and relaxed with its cell in r²SCAN (our DFT code). The gap with vibrations is from one snapshot, so its difference from the gap at rest is noisy. A gap is at Γ. It passes over one filled level for every 20 anions, and up to as many empty ones that are spread over fewer than ten atoms. The number of empty levels that are passed over is 0 in r²SCAN, 0 in HSE06, and in dielectric-dependent PBE0 0 at rest and 2 in the snapshot. So those four gaps may not all end on the same level. With no empty level passed over in each, and the same filled ones, the gaps would be 3.40, 4.60, 5.42 and 5.27 eV. Our DFT code is version 0.2.0, and VASP is version 6.6.1, in our patched build r10. PET-MAD gives forces in two ways, as the gradient of its energy and by a quicker direct prediction, which needn't agree with it. This cell was quenched with the gradient, and the glasses in the method's own check against measurements with the direct forces. The optical permittivity is from r²SCAN in VASP.", "check_against_measurements": {"summary": "This method failed its check, against 20 barriers for holes by photoemission on MoS₂ and WS₂ of one or more layers. A change of insulator was 1.31 eV off (root mean square), where 0.5 was allowed and predicting no change gives 1.28. The values were 1.0 eV off, and the worst, one each of TiO₂ and ZnO, 2.5 eV. Three changes of channel on silica were 0.95 eV off, against 0.57. Six conduction edges by internal photoemission were from 0.4 eV too low to 1.4 eV too high. These figures are from before hydrogen was tethered to the anions in the melt. The channel's gap, which the barrier for electrons subtracts, is unchecked, as are the density, the permittivity and the bonds.", "properties": {}}, "caveats": ["By our own rule, a cell is partly crystallised if its cations' strongest Bragg peak is over half a perfect crystal's. Glassy ones have 0.15 to 0.4 of it, and some lie between.", "The hybrid's gaps of these glasses can miss those of real films by about 2 eV either way. Silica's is 9.9 eV against a measured 8.9 (Afanas'ev and Stesmans, 2000)."], "quench_ps": 14.4, "partly_crystallised": false, "density_g_cm3": 2.877, "optical_permittivity_zz": 3.914, "gap_ev": {"r2scan": 3.405, "hse06": 4.598, "dielectric_dependent_pbe0": 5.418, "dielectric_dependent_pbe0_with_vibrations": 5.493}, "cations": {"Si": {"anions_around": 4.0, "median_bond_angstrom": 1.625}, "Ti": {"anions_around": 5.094, "median_bond_angstrom": 1.884}}, "largest_force_left_ev_angstrom": 0.021, "structure_from_learned_potential": {"lattice_angstrom": [[11.696, 0.0, 0.0], [0.0, 11.696, 0.0], [0.0, 0.0, 11.696]], "sites_fractional": [["Ti", 0.6629, 0.9913, 0.7144], ["Si", 0.8348, 0.9277, 0.528], ["Ti", 0.0507, 0.3356, 0.4292], ["O", 0.8648, 0.497, 0.9639], ["Ti", 0.0412, 0.3288, 0.1502], ["O", 0.527, 0.6349, 0.0416], ["Ti", 0.3907, 0.6007, 0.9682], ["O", 0.7232, 0.2191, 0.1228], ["O", 0.8603, 0.0358, 0.9994], ["O", 0.2601, 0.8877, 0.8831], ["O", 0.9168, 0.6562, 0.1267], ["Ti", 0.9428, 0.0607, 0.3169], ["O", 0.1272, 0.0755, 0.8462], ["O", 0.4299, 0.6996, 0.5812], ["O", 0.5157, 0.6092, 0.3773], ["O", 0.8767, 0.4048, 0.184], ["O", 0.1962, 0.2944, 0.4773], ["O", 0.5197, 0.9001, 0.6964], ["Si", 0.404, 0.6676, 0.4498], ["Ti", 0.5384, 0.2526, 0.5868], ["Si", 0.0041, 0.502, 0.9406], ["Ti", 0.5555, 0.618, 0.2109], ["O", 0.4936, 0.7966, 0.8717], ["O", 0.4536, 0.2611, 0.1136], ["Ti", 0.8184, 0.5333, 0.1231], ["O", 0.8685, 0.3475, 0.4049], ["O", 0.1117, 0.8339, 0.0719], ["Ti", 0.1685, 0.1693, 0.9602], ["Ti", 0.1559, 0.9493, 0.7579], ["O", 0.7258, 0.9037, 0.4413], ["O", 0.8409, 0.9707, 0.237], ["O", 0.6359, 0.6637, 0.701], ["O", 0.4168, 0.6049, 0.8129], ["O", 0.3265, 0.359, 0.2975], ["O", 0.357, 0.7668, 0.3694], ["Ti", 0.4449, 0.2397, 0.8668], ["O", 0.2208, 0.0475, 0.0465], ["Ti", 0.0121, 0.3525, 0.6992], ["O", 0.4477, 0.3557, 0.483], ["Ti", 0.8126, 0.3791, 0.5526], ["Ti", 0.8648, 0.179, 0.0376], ["O", 0.4725, 0.1544, 0.4771], ["O", 0.3177, 0.9615, 0.6999], ["O", 0.8157, 0.2665, 0.9178], ["O", 0.7043, 0.6051, 0.2114], ["Ti", 0.6016, 0.3229, 0.1281], ["Ti", 0.4267, 0.0192, 0.5792], ["O", 0.8911, 0.8169, 0.9324], ["O", 0.8803, 0.8179, 0.5988], ["O", 0.3236, 0.5535, 0.4374], ["O", 0.1019, 0.0051, 0.6211], ["Ti", 0.2249, 0.074, 0.2052], ["O", 0.6481, 0.3398, 0.2781], ["O", 0.0498, 0.8364, 0.7686], ["O", 0.2855, 0.1106, 0.5358], ["O", 0.0063, 0.4228, 0.5577], ["O", 0.019, 0.1798, 0.4421], ["O", 0.4432, 0.9358, 0.4591], ["O", 0.5635, 0.1009, 0.6453], ["O", 0.3329, 0.4696, 0.0324], ["O", 0.4839, 0.4739, 0.2073], ["Ti", 0.3378, 0.2307, 0.4265], ["O", 0.1988, 0.2522, 0.1346], ["O", 0.7725, 0.1371, 0.3539], ["Ti", 0.8992, 0.7884, 0.7515], ["Ti", 0.7069, 0.994, 0.3165], ["Ti", 0.7191, 0.3851, 0.9127], ["O", 0.3219, 0.1382, 0.3045], ["O", 0.0651, 0.4451, 0.053], ["O", 0.3218, 0.7247, 0.033], ["O", 0.2939, 0.2564, 0.9175], ["O", 0.0221, 0.2231, 0.0099], ["O", 0.4477, 0.0874, 0.8566], ["Ti", 0.7919, 0.2789, 0.2809], ["Ti", 0.1305, 0.1399, 0.5582], ["Ti", 0.2596, 0.872, 0.0423], ["O", 0.7854, 0.0197, 0.62], ["O", 0.6647, 0.8627, 0.0315], ["O", 0.0898, 0.0407, 0.2639], ["O", 0.0506, 0.6324, 0.9335], ["O", 0.082, 0.3854, 0.288], ["O", 0.5616, 0.9806, 0.2683], ["O", 0.93, 0.2017, 0.2045], ["O", 0.7724, 0.5255, 0.58], ["O", 0.1045, 0.2329, 0.6805], ["O", 0.4249, 0.93, 0.0175], ["Ti", 0.3327, 0.3502, 0.1358], ["Ti", 0.9937, 0.7443, 0.0242], ["Si", 0.744, 0.5764, 0.7057], ["Ti", 0.52, 0.8103, 0.0367], ["O", 0.6795, 0.0411, 0.8569], ["O", 0.4621, 0.2893, 0.7219], ["O", 0.7033, 0.4711, 0.7866], ["O", 0.0405, 0.4342, 0.8273], ["O", 0.305, 0.9309, 0.2091], ["O", 0.6819, 0.4457, 0.0591], ["Ti", 0.4112, 0.937, 0.837], ["Ti", 0.4953, 0.7132, 0.7242], ["O", 0.5064, 0.7768, 0.2018], ["O", 0.5788, 0.306, 0.9348], ["Ti", 0.4299, 0.8902, 0.3009], ["O", 0.866, 0.3108, 0.6833], ["Ti", 0.7644, 0.9273, 0.9331], ["Ti", 0.4268, 0.4593, 0.3689], ["O", 0.757, 0.8637, 0.7808], ["O", 0.8583, 0.6382, 0.7544], ["O", 0.6754, 0.3085, 0.5523], ["O", 0.9358, 0.9754, 0.4464]]}, "structure_after_r2scan": {"lattice_angstrom": [[11.489, -0.353, 0.021], [-0.353, 12.073, 0.067], [0.021, 0.067, 11.647]], "sites_fractional": [["Ti", 0.6601, 0.9904, 0.7136], ["Si", 0.8277, 0.9299, 0.5251], ["Ti", 0.0532, 0.3349, 0.4263], ["O", 0.8651, 0.4973, 0.9584], ["Ti", 0.055, 0.3361, 0.1414], ["O", 0.5308, 0.6426, 0.0493], ["Ti", 0.3971, 0.6071, 0.9639], ["O", 0.7275, 0.2033, 0.1203], ["O", 0.8733, 0.0406, 0.9901], ["O", 0.2579, 0.8837, 0.8862], ["O", 0.9127, 0.652, 0.1219], ["Ti", 0.9373, 0.0686, 0.3153], ["O", 0.1345, 0.0724, 0.8554], ["O", 0.427, 0.702, 0.5881], ["O", 0.518, 0.609, 0.3903], ["O", 0.8756, 0.4065, 0.1821], ["O", 0.1965, 0.2937, 0.4844], ["O", 0.5217, 0.8889, 0.7095], ["Si", 0.4038, 0.6599, 0.4597], ["Ti", 0.5441, 0.2442, 0.5775], ["Si", 0.0077, 0.5116, 0.9364], ["Ti", 0.5534, 0.6216, 0.2197], ["O", 0.4868, 0.7874, 0.8832], ["O", 0.453, 0.2716, 0.1153], ["Ti", 0.8137, 0.526, 0.1225], ["O", 0.8742, 0.347, 0.4035], ["O", 0.1072, 0.8355, 0.0752], ["Ti", 0.1787, 0.1712, 0.9641], ["Ti", 0.1558, 0.9556, 0.761], ["O", 0.7133, 0.9086, 0.4408], ["O", 0.8266, 0.9824, 0.2347], ["O", 0.6382, 0.6623, 0.6945], ["O", 0.4215, 0.6022, 0.8092], ["O", 0.3292, 0.3529, 0.3082], ["O", 0.3564, 0.7503, 0.3741], ["Ti", 0.4561, 0.2264, 0.8611], ["O", 0.2329, 0.0643, 0.0604], ["Ti", 0.0147, 0.3597, 0.7019], ["O", 0.4539, 0.3514, 0.4884], ["Ti", 0.8208, 0.3871, 0.5515], ["Ti", 0.8722, 0.1789, 0.0351], ["O", 0.4689, 0.1542, 0.4644], ["O", 0.317, 0.9639, 0.7012], ["O", 0.8289, 0.2727, 0.9206], ["O", 0.7003, 0.5908, 0.2138], ["Ti", 0.6117, 0.3018, 0.112], ["Ti", 0.411, 0.026, 0.5717], ["O", 0.885, 0.8164, 0.9316], ["O", 0.8697, 0.823, 0.595], ["O", 0.3221, 0.5434, 0.4563], ["O", 0.094, 0.0142, 0.6297], ["Ti", 0.223, 0.0421, 0.2136], ["O", 0.6513, 0.3363, 0.2625], ["O", 0.0451, 0.8417, 0.7685], ["O", 0.2786, 0.1175, 0.5416], ["O", 0.0109, 0.4208, 0.5566], ["O", 0.0164, 0.1806, 0.4397], ["O", 0.4178, 0.9357, 0.4571], ["O", 0.556, 0.09, 0.635], ["O", 0.3487, 0.4741, 0.0212], ["O", 0.4607, 0.4904, 0.2185], ["Ti", 0.3339, 0.2305, 0.4238], ["O", 0.2076, 0.2912, 0.1191], ["O", 0.7688, 0.1415, 0.3552], ["Ti", 0.8922, 0.7924, 0.748], ["Ti", 0.6966, 0.0023, 0.3186], ["Ti", 0.7324, 0.3851, 0.9058], ["O", 0.2997, 0.1376, 0.3043], ["O", 0.0671, 0.4564, 0.0481], ["O", 0.3116, 0.7144, 0.0369], ["O", 0.3062, 0.2495, 0.9035], ["O", 0.033, 0.2271, 0.0089], ["O", 0.4528, 0.0765, 0.8595], ["Ti", 0.7946, 0.2802, 0.2779], ["Ti", 0.1198, 0.1472, 0.5648], ["Ti", 0.2626, 0.8526, 0.0435], ["O", 0.7851, 0.02, 0.617], ["O", 0.6704, 0.8719, 0.0355], ["O", 0.0738, 0.0313, 0.2532], ["O", 0.0497, 0.642, 0.9291], ["O", 0.0889, 0.3863, 0.2871], ["O", 0.5492, 0.9798, 0.2673], ["O", 0.9341, 0.2101, 0.2012], ["O", 0.7716, 0.5243, 0.5768], ["O", 0.0886, 0.2338, 0.6872], ["O", 0.4252, 0.9204, 0.0239], ["Ti", 0.3482, 0.3713, 0.1421], ["Ti", 0.9883, 0.7448, 0.0205], ["Si", 0.7414, 0.5762, 0.7015], ["Ti", 0.526, 0.81, 0.0443], ["O", 0.6839, 0.0404, 0.8543], ["O", 0.4773, 0.2754, 0.7164], ["O", 0.6969, 0.4742, 0.786], ["O", 0.0478, 0.4496, 0.8225], ["O", 0.297, 0.9083, 0.2152], ["O", 0.6801, 0.4363, 0.0505], ["Ti", 0.4134, 0.9299, 0.8409], ["Ti", 0.5009, 0.7157, 0.7272], ["O", 0.512, 0.7745, 0.2094], ["O", 0.5928, 0.2885, 0.9315], ["Ti", 0.4249, 0.878, 0.3066], ["O", 0.8606, 0.3313, 0.6934], ["Ti", 0.7721, 0.932, 0.93], ["Ti", 0.4234, 0.4588, 0.3831], ["O", 0.7549, 0.8693, 0.7798], ["O", 0.8571, 0.6428, 0.7508], ["O", 0.6861, 0.3, 0.5445], ["O", 0.9311, 0.9793, 0.4418]]}, "run_times": ["r²SCAN and HSE06 on the channel in our DFT code, 2 runs (3 to 12 atoms): 24 to 45 s each on 16 vCPUs (AMD EPYC, Intel Xeon).", "melt and quench of the film with PET-MAD, 16 runs (135 atoms): 866 to 2,298 s each on 4 vCPUs (AMD EPYC, Intel Xeon).", "relaxation of the sheet on the film with PET-MAD and D3, 16 runs (171 atoms): 312 to 675 s each on 4 vCPUs (AMD EPYC, Intel Xeon).", "r²SCAN+rVV10 relaxation of the stack in our DFT code, 16 runs (171 atoms): 94 to 310 s each on 16 vCPUs (AMD EPYC, Intel Xeon).", "melt, quench and vibrations of the glass with PET-MAD, on its energy's gradient, 6 runs (108 atoms): 4,303 to 5,772 s each on 4 vCPUs (AMD EPYC).", "r²SCAN relaxation of the glass in our DFT code, 6 runs (108 atoms): 199 to 371 s each on 16 vCPUs (AMD EPYC, Intel Xeon).", "levels of the glass in our DFT code, once with HSE06 and twice with dielectric-dependent PBE0, 6 runs (108 atoms): 349 to 1,099 s each on 16 vCPUs (AMD EPYC, Intel Xeon)."]}